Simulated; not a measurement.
{"formula": "Sr2Al6O11", "space_group": "Pnnm", "property": "point defect", "of": {"defect": "Ti on Al's site", "site": ["Al", "2c", 0, 0.5, 0]}, "method": {"name": "r²SCAN supercell at one k-point, searched from several starting structures in PBEsol, corrected for its size, and set against HSE06's band edges", "program": "VASP 6.6.1, with our DFT code for the band edges and the permittivity, and pydefect 0.10.1 for the correction"}, "notes": ["Each charge's spin was chosen at a k-point that splits degenerate levels, and in PBEsol unless another came close there, so a higher one may be the true one. Only the nearest neighbours are listed, so longer bonds may be left out. An element's sites are numbered in the order in which the structure lists them.", "The remaining notes are on the crystal's structure and ground state.", "The gap in r²SCAN is typically 20 to 30% too narrow, by our tests."], "caution": "Some of these results are doubtful; see the notes after them.", "structure": {"cell": {"a": 4.883, "b": 21.936, "c": 8.404}, "sites": [["Sr", "4g", 0.0392, 0.1545, 0], ["Sr", "4g", 0.3818, 0.6386, 0], ["Al", "2a", 0, 0, 0], ["Al", "2c", 0, 0.5, 0], ["Al", "4e", 0, 0, 0.3331], ["Al", "8h", 0.0085, 0.4256, 0.321], ["Al", "8h", 0.1191, 0.286, 0.2054], ["O", "4g", 0.062, 0.2966, 0], ["O", "4g", 0.3294, 0.4551, 0], ["O", "4g", 0.3267, 0.0558, 0], ["O", "8h", 0.0033, 0.6537, 0.3187], ["O", "8h", 0.0246, 0.7843, 0.2629], ["O", "8h", 0.1504, 0.9513, 0.163], ["O", "8h", 0.1773, 0.5482, 0.1583]], "relaxed_in": "r²SCAN", "starting_structure": "a measured one from the Crystallography Open Database"}, "values": {"stable_charges": null, "transition_levels": null, "formation_energy_with_fermi_level_at_valence_band_top_eV": null, "formation_energy_with_fermi_level_in_mid_gap_eV": null}, "ground_state": {"method": "r²SCAN", "program": "our DFT code", "energy_above_hull_meV_per_atom": 0, "magnetic_order": "none"}, "notes_on_the_results": {"notes": ["Charges from +1 to −1 were calculated, in a supercell of 152 atoms whose images lie 9.7 Å apart. There, at one mean-value k-point, away from Γ, VASP relaxed 53 defect structures with PBEsol, and then, with r²SCAN, the best at each charge that the defect held. A relaxation stops, often at its first step in the second functional, once it is predicted to gain under 4 meV more in the first or 8 meV in the second, and that gain is counted. One that runs out of steps may have up to 50 meV left. The size correction (after Kumagai and Oba) uses a static permittivity of 9.9 to 11.2 by axis. Each of three sites of Al had its own search through the charges. The numbers here are for the site Al2, on which the defect costs least in PBEsol at a charge of +1. Of the five sites that Al has, only three were calculated.", "The band edges are HSE06's, by our DFT code, 5.9 eV apart. Aligned by the mean electrostatic potential, HSE06's valence-band top lies 0.83 eV below r²SCAN's, and its conduction-band bottom 0.16 eV above r²SCAN's, whose gap is 4.95 eV with the supercell's settings. Unless it is said below, a deep level stays put while those edges move, so its depth changes by that edge's shift.", "The defect's levels aren't settled, since at a charge of −1 a run didn't finish or didn't settle.", "The study goes on without counting those runs of the defect, so none of the numbers below is settled. As the Fermi level rises through the gap, the defect's charge goes from +1 to 0. (+1/0) lies 4.50 eV above the valence-band top and 1.44 eV below the conduction-band bottom. A missing state could only deepen the donor level.", "At a charge of +1, it has 6 O at 1.92 to 1.97 Å, where Al had 6 O at 1.90 Å. At a charge of 0, with one unpaired electron and 92% of the atoms' spin on one Ti, it has 6 O at 1.95 to 2.07 Å, where Al had 6 O at 1.90 Å.", "Formation energy, not settled: −0.31 eV with the Fermi level in mid-gap (−3.28 eV at the valence-band top and 1.22 eV at the conduction-band bottom), under the conditions of growth that favour the defect most, with chemical potentials, counted from the elements at 0 K, of −0.65 eV for Ti and −0.88 eV for Al, in equilibrium with solid Sr₄Al₁₄O₂₅ from the Materials Project, solid TiO from the Materials Project and solid SrTiO₃ from the Materials Project. Where the energy is below zero, the defect would form until it had moved the Fermi level.", "At a charge of 0 the defect can capture a hole from the valence-band top, which frees 4.50 eV. Its luminescence isn't settled, since its levels aren't, so these numbers are only for information. The atoms then move, by 2.4 amu^½ Å in mass-weighted distance, and give 1.26 eV to phonons, so the emission peaks at 3.24 eV. Of that relaxation, 0.26 eV is the correction for the cell's size, mostly for the ions' polarisation beyond it. The motion and its forces are only those within the cell. By the forces that set off that motion, the phonons' mean energy is 80 meV, and so the Huang–Rhys factor is 16. That makes the band 0.75 eV wide at half its height in the cold, and 0.78 eV at 300 K. The two states' parabolas cross 2.1 eV up, which is the classical barrier to capture without light. Any error in HSE06's gap passes into these energies.", "At a charge of −1 at least one starting structure didn't settle, or rearranged the whole cell, and is left out. Where Ti has a partly filled d or f shell, its levels are less sure, since r²SCAN misplaces such a shell. At a charge of −1 a state with two unpaired electrons lay lowest in PBEsol, but had some of its charge in a band. So the one that was kept, with no unpaired electrons, may be an excited state, and that charge more stable than it seems.", "The levels on the other sites are only for information, and are from r²SCAN's energies, counted from HSE06's valence-band top. On Al5 it costs 0.36 eV more in mid-gap, and has (+1/0) at 4.38 eV; (0/−1) at 5.45 eV, though that isn't settled. On Al1 it costs 0.23 eV more in mid-gap, and has (+1/0) at 3.92 eV; (0/−1) at 5.76 eV, though that isn't settled. On Al5 the levels aren't settled, since at a charge of −1, −2 and −3 a run didn't finish or didn't settle. On Al1 the levels aren't settled, since at a charge of 0 and −1 a run didn't finish or didn't settle. So a lower state on another site may have been missed."], "on_the_method": {"known_error": "Twenty donors' levels were 0.15 eV from measured ones on average, but the seven deeper than 0.1 eV were 0.4 off and the worst 1.4; formation energies were 0.5 eV off for Schottky and Frenkel pairs, nearly all in halides, and a like calculation of neutral oxygen vacancies was 0.8 eV off."}}, "run_times": {"this_property": ["Our DFT code, r²SCAN single point (76 atoms, 12 k-points): 35 s on 4 vCPUs (Intel Xeon 6975P-C).", "Our DFT code, HSE06 single point with band energies (76 atoms, 8 k-points, bands at 4 k-points): 5.3 min on 32 vCPUs (AMD EPYC).", "Our DFT code, r²SCAN single point with band energies (76 atoms, 24 k-points, bands at 4 k-points): 20 s on 16 vCPUs (AMD EPYC).", "Our DFT code, r²SCAN DFPT Γ-point phonons, permittivity and Born charges with their ground state (76 atoms, 12 k-points, further k-points of its own for the field's response): 8.7 min on 16 vCPUs (AMD EPYC).", "pydefect, finite-size charge corrections, 39 runs: 2 to 4 s each on 4 vCPUs, summing to 1.7 min.", "Its runs, timed or not, include those on the perfect crystal, and any on an element, but not those behind its hull of competing phases."]}}